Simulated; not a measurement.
{"formula": "PbMoO4", "space_group": "I4_1/a", "property": "the electronic and static permittivities, Born charges and optical vibrations at Γ", "method": {"name": "the dielectric response, starting from the crystal as relaxed in PBE0", "program": "our DFT code", "run_in": "PBE0", "by_quantity": ["birefringence: PBE0, of the electrons alone, at long wavelengths; in size", "refractive index: PBE0, of the electrons alone, at long wavelengths"], "in_general": "Perturbation theory gives the electronic permittivity and, except in most magnets, the Born charges. Where it can't take the ground state's functional, another stands in. Harmonic vibrations give the ions' part. Against measurements, r²SCAN's electronic permittivity was typically 5% off (HSE06's 2%), at worst 31% high or 66% low, and the top frequency 3%. Across 120 crystals, r²SCAN's static permittivity was typically 4% off below 20, and 21% above. Our DFT code gives the electrons' response and force constants. A repeat uses VASP. Our own scripts take slopes where runs give only forces or Berry phases, impose symmetry and sum rules, find the modes, and apply Gonze and Lee's formulas.", "caveats": ["Our DFT code calculated the response to a field and the vibrations at Γ by perturbation theory in PBE0, for the relaxed crystal. The force constants come from a coarser k-mesh than usual, and are corrected by the change that r²SCAN shows between the two. The field's k-mesh was a little too coarse. So the response is corrected by two thirds of the change that r²SCAN shows from that mesh to a converged one, since HSE06's electronic permittivity changed by about that share in our tests."]}, "values": {"electronic_permittivity": 4.48, "static_permittivity": 40.1, "refractive_index": 2.116, "birefringence": 0.071, "lowest_optical_vibration_at_Γ_in_cm⁻¹": 50, "highest_vibration_at_Γ_without_the_longitudinal_shift_in_cm⁻¹": 921, "highest_vibration_at_Γ_with_the_longitudinal_shift_in_cm⁻¹": 923}, "structure": {"origin_choice": 2, "cell": {"a": 5.466, "c": 12.157}, "sites": [["Pb", "4a", 0, 0.25, 0.125], ["Mo", "4b", 0, 0.25, 0.625], ["O", "16f", 0.134, 0.0169, 0.705]], "relaxed_in": "PBE0", "starting_structure": "a measured one from the Crystallography Open Database"}, "notes_on_the_results": {"notes": ["Our DFT code calculated the response to a field and the vibrations at Γ by perturbation theory in PBE0, for the relaxed crystal. The force constants come from a coarser k-mesh than usual, and are corrected by the change that r²SCAN shows between the two. The field's k-mesh was a little too coarse. So the response is corrected by two thirds of the change that r²SCAN shows from that mesh to a converged one, since HSE06's electronic permittivity changed by about that share in our tests. Uncorrected, its mean is 4.40.", "Electronic permittivity ε∞, with the ions held: 4.58 in the plane of a and b and 4.28 along c, with a mean of 4.48. Well below the gap and above the vibrations, the mean gives a refractive index of 2.116, and the birefringence is 0.071, with the lower index for a field along c.", "Born charges in e, as means over directions: Pb +3.88, Mo +5.03, O −2.23 (principal values −4.26, −1.57 and −0.86).", "Static permittivity, with the ions free and the cell held: 37.7 in the plane of a and b and 45.0 along c, with a mean of 40.1. Of the 35.7 that the ions add to the mean, 20.2 comes from the vibration at 66 cm⁻¹ (kinetic energy 36% O, 35% Pb and 28% Mo) and 12.7 from that at 52 cm⁻¹ (43% Pb, 34% Mo and 22% O). The polar vibrations' mean frequency, weighted by what each adds and taken over inverse squares, is 61 cm⁻¹.", "Optical vibrations at Γ, without the longitudinal shift, run from 50 to 921 cm⁻¹, and number 33. The lowest one's kinetic energy is 93% Pb, and the highest one's 100% O. With the field that a long polar wave brings, the highest frequency in any direction is 923 cm⁻¹, and that vibration's kinetic energy is 79% O and 21% Mo."]}, "run_times": {"this_calculation": ["Our DFT code, PBE0 DFPT Γ-point phonons with their ground state (12 atoms, 3×3×3 k-mesh): 11 min on 16 vCPUs (Intel Xeon).", "Our DFT code, r²SCAN DFPT Γ-point phonons with their ground state, 2 runs (12 atoms): 34 s (3×3×3 k-mesh) and 1.8 min (75 k-points) on 16 vCPUs (Intel Xeon).", "Our DFT code, PBE0 single point (12 atoms, 16 k-points): 34 s on 16 vCPUs (Intel Xeon).", "Our DFT code, PBE0 DFPT permittivity and Born charges with their ground state (12 atoms, 16 k-points): 86 s on 16 vCPUs (Intel Xeon).", "Our DFT code, r²SCAN DFPT permittivity and Born charges with their ground state (12 atoms, 16 k-points): 32 s on 4 vCPUs (AMD EPYC).", "Our DFT code, r²SCAN DFPT permittivity and Born charges with their ground state (12 atoms, 75 k-points, 144-point k-mesh for the field's response in a reduced basis): 1.8 min on 16 vCPUs (AMD EPYC).", "Together these used 4.7 vCPU-hours."]}}